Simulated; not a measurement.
{"formula": "KMoCl6", "space_group": "Cm", "property": "relaxed structure and formation energy", "method": {"name": "r²SCAN+U+rVV10 (U = 2.7 eV on Mo)", "program": "dft", "known_error": "On oxides and halides with a U in our tests, it missed measured formation enthalpies by 0.03 eV per atom and volumes by 2% on average. Its competing phases and elements may have used any of our builds. Put on one zero, their energies agreed within 0.13 meV per atom in nine of ten, but about one magnetic run in fifty ended in another state."}, "notes": ["A learned potential took the relaxation's first steps, and DFT finished it. No distortion of lower symmetry was looked for, except any that an order of spins or orbitals brings, so the crystal may be unstable against one.", "The hull is built from a list of measured and predicted phases of these elements, in the same method. Most of those were relaxed by a learned potential and then loosely by DFT, which in a few left the potential's cell as it was.", "The energies of the metals with a U, and of O₂, F₂ and Cl₂, each have a shift that is fitted to measured formation enthalpies.", "A label such as Cl1 counts that element's sites, in the structure's order.", "The formation energy is relative to bcc K, Mo's fitted energy and Cl₂'s fitted energy.", "Its gap is called direct or indirect in the zone of the magnetic cell, which is twice as large as the crystal's primitive cell and folds its bands.", "r²SCAN+U+rVV10 can choose the wrong magnetic order, or give one to a crystal that really has none.", "With a U, an order of the d orbitals can distort a crystal far more than it really does."], "caution": "Some of these results are doubtful; see the notes after them.", "structure": {"cell": {"a": 10.923, "b": 7.31, "c": 7.65, "beta": 132.63}, "sites": [["K", "2a", 0, 0, 0], ["Mo", "2a", 0.2377, 0, 0.7137], ["Cl", "2a", 0.5211, 0, 0.0271], ["Cl", "2a", 0.9553, 0, 0.4022], ["Cl", "4b", 0.2114, 0.2292, 0.9049], ["Cl", "4b", 0.2658, 0.2283, 0.524]], "relaxed_in": "r²SCAN+U+rVV10 (U = 2.7 eV on Mo)", "before_relaxation": {"source": "a calculated one, made by putting other elements into a structure from the Materials Project or the Crystallography Open Database and relaxing it with the learned potential PET-OMat", "space_group": "F-43m", "cell": {"a": 10.042}, "sites": [["K", "4a", 0, 0, 0], ["Mo", "4c", 0.25, 0.25, 0.25], ["Cl", "24g", 0.0167, 0.25, 0.25]]}}, "values": {"formation_energy_eV_per_atom": -1.25, "energy_above_hull_meV_per_atom": 30, "band_gap_eV": 0.98, "gap_is_direct": true, "least_direct_gap_eV": 0.98, "density_g_per_cm3": 2.57, "volume_Å3_per_atom": 28.08, "magnetic_order": "antiferromagnetic", "kind_of_order_is_decided_in_this_method": true, "net_moment_μB_per_formula_unit": 0.0, "dimensions_of_bonding": 3, "is_polar": true, "nearest_neighbours_Å": {"Mo–Cl": 2.29, "K–Cl": 3.31}, "neighbours": {"K": "11 Cl at 3.31 to 3.66 Å [1 more Cl at 4.26 Å]", "Mo": "6 Cl at 2.29 to 2.37 Å [MoCl₆ octahedron]", "Cl1": "1 Mo at 2.30 Å and 2 K at 3.66 Å", "Cl2": "1 Mo at 2.29 Å and 1 K at 3.43 Å", "Cl3": "1 Mo at 2.37 Å and 2 K at 3.31 and 3.36 Å", "Cl4": "1 Mo at 2.36 Å and 2 K at 3.34 and 3.39 Å"}, "lowest_mixture_of_other_formulas": [{"formula": "K2MoCl6", "space_group": "I4/m", "share_of_atoms": 0.562, "formation_energy_eV_per_atom": -1.676, "structure_is_from": "our own calculations"}, {"formula": "MoCl5", "space_group": "P-1", "share_of_atoms": 0.375, "formation_energy_eV_per_atom": -0.9, "structure_is_from": "the Materials Project"}, {"formula": "Cl2", "share_of_atoms": 0.062}], "energy_above_that_mixture_meV_per_atom": 30}, "notes_on_the_results": {"notes": ["The crystal's relaxation began in space group F-43m with 8 atoms in the primitive cell, and didn't keep that symmetry.", "Another structure of this formula, one built by analogy with a form of KMoBr₆, in space group C2/c, lies 15 meV per atom below the crystal. That structure has a formation energy of −1.265 eV per atom and 27.2 Å³ per atom, and is listed with 16 atoms in its primitive cell. On its own mesh of k-points, that structure's gap is 1.0 eV in r²SCAN+U+rVV10 (a full calculation may find another magnetic order, and a gap that differs by about 1 eV).", "Occupations of the d shells' natural orbitals, out of 1 for each spin, with U = 2.7 eV on Mo: Mo, majority 0.98, 0.50, 0.46, 0.38 × 2 and minority 0.45 × 2, 0.29 × 2, 0.20.", "The electrons with a U may settle in several states, and this is the lowest that a search found in this cell. The orbitals with a U have less symmetry than the starting structure, and the atoms were free to follow.", "The gap in r²SCAN+U+rVV10 may be too narrow, but a U on Mo or W can also open a gap in a crystal that is really a metal."]}, "run_times": {"relaxation_and_ground_state": ["The learned potential PET-MAD, first guess at the structure, which DFT may not use (8 atoms): 11 s on 4 vCPUs (AMD EPYC).", "r²SCAN+U+rVV10 single point, 4 runs (8 atoms, spin-polarised): from 26 s to 35 s (both of those: 4×4×4 k-mesh) on 4 vCPUs, summing to 2.0 min.", "r²SCAN+U+rVV10 search for the lowest filling of the orbitals, 3 runs (spin-polarised, light settings): from 23 s (16 atoms, 8 k-points) to 2.5 min (8 atoms, 16 k-points) on 4 vCPUs, summing to 4.5 min.", "r²SCAN+U+rVV10 single point, 12 runs: from 6 s (8 atoms, 96 k-points, light settings) to 24 s (8 atoms, 4×4×4 k-mesh, spin-polarised) on 4 vCPUs, summing to 2.5 min.", "r²SCAN+U+rVV10 single point, 10 runs (spin-polarised): from 10 s (16 atoms, 50 k-points, light settings) to 36 s (16 atoms, 64 k-points, light settings) on 16 vCPUs (Intel Xeon), summing to 3.3 min.", "r²SCAN+U+rVV10 relaxation, 4 runs (8 atoms, spin-polarised): from 14 s (5×5×5 k-mesh, 5 steps) to 92 s (108 k-points, 17 steps) on 16 vCPUs (Intel Xeon), summing to 2.6 min.", "r²SCAN+U+rVV10 single point with band energies, 2 runs (16 atoms, 96 k-points, spin-polarised): 41 s (bands at 15 k-points) and 1.8 min (bands at 132 k-points) on 16 vCPUs (Intel Xeon).", "Together these used 2.9 vCPU-hours."]}}